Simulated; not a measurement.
{"formula": "Cs3Cu2SnBr9", "space_group": "P-3m1", "property": "relaxed structure and formation energy", "method": {"name": "r²SCAN+rVV10", "program": "dft", "known_error": "On compounds with a large volume per atom in our tests, it missed measured formation enthalpies by 0.06 eV per atom and volumes by 1.7% on average. Its competing phases and elements may have used any of our builds. Put on one zero, their energies agreed within 0.13 meV per atom in nine of ten, but about one magnetic run in fifty ended in another state."}, "notes": ["A learned potential took the relaxation's first steps, and DFT finished it. No distortion of lower symmetry was looked for, except any that an order of spins or orbitals brings, so the crystal may be unstable against one.", "The values with spin–orbit coupling rest on a further run, with no atom moved and the spins started along c. All the others leave it out.", "The hull is built from a list of measured and predicted phases of these elements, in the same method. Most of those were relaxed by a learned potential and then loosely by DFT, which in a few left the potential's cell as it was.", "In our tests the cohesive energies of 22 transition metals missed by 0.4 eV per atom on average, and a compound carries its elements' errors in proportion.", "The states at the Fermi level are averaged over about 0.1 eV.", "A label such as Cs1 counts that element's sites, in the structure's order.", "The formation energy is relative to bcc Cs, fcc Cu, grey Sn and solid Br₂.", "Our list of phases has no other structure of this formula, so none was compared.", "r²SCAN binds monovalent Cu in halides too weakly against divalent Cu and the metal, by 0.3 to 0.5 eV for each Cu atom in our tests against measurement. So it makes the real CuCl, CuBr and CuI unstable, and halides with less Cu too stable.", "Without a U, r²SCAN+rVV10 can turn an insulating oxide or halide with moments into a metal.", "r²SCAN+rVV10 can give a metal moments that are too large, or that the real one lacks, and can choose the wrong order."], "caution": "Some of these results are doubtful; see the notes after them.", "structure": {"cell": {"a": 7.514, "c": 9.227}, "sites": [["Cs", "1a", 0, 0, 0], ["Cs", "2d", "1/3", "2/3", 0.3246], ["Cu", "2d", "1/3", "2/3", 0.8571], ["Sn", "1b", 0, 0, 0.5], ["Br", "3e", 0.5, 0, 0], ["Br", "6i", 0.1716, 0.8284, 0.6707]], "relaxed_in": "r²SCAN+rVV10", "before_relaxation": {"source": "a calculated one from the Alexandria database", "space_group": "P-3m1", "cell": {"a": 7.67, "c": 9.443}, "sites": [["Cs", "1a", 0, 0, 0], ["Cs", "2d", "1/3", "2/3", 0.3245], ["Cu", "2d", "1/3", "2/3", 0.8584], ["Sn", "1b", 0, 0, 0.5], ["Br", "3e", 0.5, 0, 0], ["Br", "6i", 0.1716, 0.8284, 0.6708]]}}, "values": {"formation_energy_eV_per_atom": -1.219, "energy_above_hull_meV_per_atom": 30, "cohesive_energy_eV_per_atom": 3.05, "band_gap_eV": 0.0, "states_at_fermi_level_per_eV_per_atom": 0.27, "unenhanced_sommerfeld_coefficient_mJ_per_K2_per_mol_of_atoms": 0.63, "density_g_per_cm3": 5.02, "volume_Å3_per_atom": 30.08, "magnetic_order": "ferromagnetic", "kind_of_order_is_decided_in_this_method": false, "net_moment_μB_per_formula_unit": 0.46, "formation_energy_with_spin_orbit_eV_per_atom": -1.215, "band_gap_with_spin_orbit_eV": 0.0, "dimensions_of_bonding": 3, "is_polar": false, "nearest_neighbours_Å": {"Cu–Br": 2.54, "Sn–Br": 2.73, "Cs–Br": 3.7}, "neighbours": {"Cs1": "12 Br (6 at 3.76 and 6 at 3.77 Å) [CsBr₁₂ cuboctahedron]", "Cs2": "12 Br (3 at 3.70, 6 at 3.76 and 3 at 3.82 Å) [CsBr₁₂ cuboctahedron]", "Cu": "6 Br (3 at 2.54 and 3 at 2.72 Å) [CuBr₆ octahedron, angles 84 to 95°]", "Sn": "6 Br at 2.73 Å [SnBr₆ octahedron]", "Br1": "2 Cu at 2.54 Å (180° apart) and 4 Cs (2 at 3.70 and 2 at 3.76 Å)", "Br2": "1 Cu at 2.72 Å, 1 Sn at 2.73 Å (Cu–Br–Sn 176°) and 4 Cs (2 at 3.76, 1 at 3.77 and 1 at 3.82 Å)"}, "lowest_mixture_of_other_formulas": [{"formula": "Cs2SnBr6", "space_group": "Fm-3m", "share_of_atoms": 0.6, "formation_energy_eV_per_atom": -1.459, "structure_is_from": "the Materials Project"}, {"formula": "CsCu2Br4", "space_group": "I4/m", "share_of_atoms": 0.267, "formation_energy_eV_per_atom": -0.904, "structure_is_from": "Alexandria"}, {"formula": "Cs3Cu2Br5", "space_group": "Pnma", "share_of_atoms": 0.095, "formation_energy_eV_per_atom": -1.389, "structure_is_from": "the Materials Project"}, {"formula": "Cu", "share_of_atoms": 0.038}], "energy_above_that_mixture_meV_per_atom": 30}, "notes_on_the_results": {"notes": ["Through its 6 Br, Cu shares corners with 3 Cu (Cu–Br–Cu 180°) and 3 Sn. Through its 6 Br, Sn shares corners with 6 Cu. That count leaves out Cs.", "The magnetic order is undecided, since the lowest states are too close to rank with confidence.", "Its Fermi level lies about 1.2 eV below a gap of about 0.9 eV, with 2 holes between them for every 15 atoms.", "Its states at the Fermi level have no value with spin–orbit coupling, since the ground state and the further runs with it and without it don't all have the same net moment, which may or may not be the coupling's doing."]}, "run_times": {"relaxation_and_ground_state": ["The learned potential PET-MAD, first guess at the structure, which DFT may not use (15 atoms): 16 s on 4 vCPUs (AMD EPYC).", "r²SCAN+rVV10 single point, 2 runs (15 atoms): 15 s (4×4×4 k-mesh, light settings) and 21 s (18 k-points, spin-polarised) on 4 vCPUs (Intel Xeon).", "r²SCAN+rVV10 single point, 10 runs (spin-polarised): from 6 s (15 atoms, 4×4×4 k-mesh, light settings) to 52 s (30 atoms, 144 k-points) on 16 vCPUs, summing to 3.6 min.", "r²SCAN+rVV10 relaxation (15 atoms, 100 k-points, spin-polarised, 5 steps): 34 s on 16 vCPUs (Intel Xeon).", "r²SCAN+rVV10 single point with band energies (15 atoms, 288 k-points, bands at 84 k-points, spin-polarised): 65 s on 16 vCPUs (Intel Xeon).", "r²SCAN+rVV10 single point with density of states (15 atoms, 4×4×4 k-mesh, 8×8×8 k-mesh for the density of states, spin-polarised): 40 s on 16 vCPUs (Intel Xeon).", "r²SCAN+rVV10+SOC single point with density of states (15 atoms, 4×4×4 k-mesh, 8×8×8 k-mesh for the density of states): 72 s on 16 vCPUs (Intel Xeon).", "Together these used 2.0 vCPU-hours."]}}